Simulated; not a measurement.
{"formula": "Mg4Se3S", "space_group": "Pm-3m", "property": "dielectric response", "method": {"name": "r²SCAN perturbation theory, at 0 K", "program": "dft", "known_error": "In our tests against measurements, in r²SCAN, electronic permittivities of main-group and closed-shell compounds were typically 4% too high (65 crystals), and static ones under 20 were 4% off (85, mostly measured at room temperature)."}, "notes": ["The indices and the reflectance, at normal incidence, hold well below the gap and above the vibrations, and the polarisability is by Clausius and Mossotti's relation.", "Tensors have x along a and y in the plane of a and b, and a Born tensor is that of the atom at its site's listed position, with a row for each direction of the field. An element's sites are numbered in the structure's order.", "The listed frequencies are harmonic, at Γ and transverse, with each degenerate set given once. Stability away from Γ wasn't calculated.", "The remaining notes are on the crystal's structure and ground state.", "The gap in r²SCAN is typically 20 to 30% too narrow, by our tests."], "caution": "Some of these results are doubtful; see the notes after them.", "values": {"static_permittivity": 19.6, "electronic_permittivity": 5.53, "ionic_permittivity": 14.1, "refractive_index": 2.35, "principal_refractive_indices": [2.351, 2.351, 2.351], "birefringence": 0.0, "reflectance_below_the_gap": 0.163, "electronic_polarisability_Å3_per_formula_unit": 22.7, "static_permittivity_tensor": [[19.6, 0, 0], [0, 19.6, 0], [0, 0, 19.6]], "electronic_permittivity_tensor": [[5.53, 0, 0], [0, 5.53, 0], [0, 0, 5.53]], "born_charges_e": [{"site": "Mg1", "mean": 2.38}, {"site": "Mg2", "mean": 2.39, "tensor": [[2.33, 0, 0], [0, 2.42, 0], [0, 0, 2.42]]}, {"site": "Se", "mean": -2.33, "tensor": [[-2.39, 0, 0], [0, -2.3, 0], [0, 0, -2.3]]}, {"site": "S", "mean": -2.56}], "infrared_active_frequencies_cm-1": [93, 124, 197, 210, 237], "permittivity_that_each_adds": [2.06, 3.81, 4.27, 3.76, 0.19], "other_optical_frequencies_cm-1": [93, 222], "highest_polar_longitudinal_frequency_cm-1": 338}, "structure": {"cell": {"a": 5.41}, "sites": [["Mg", "1a", 0, 0, 0], ["Mg", "3c", 0, 0.5, 0.5], ["Se", "3d", 0.5, 0, 0], ["S", "1b", 0.5, 0.5, 0.5]], "relaxed_in": "r²SCAN", "starting_structure": "a calculated one from the Alexandria database"}, "ground_state": {"method": "r²SCAN", "program": "dft", "energy_above_hull_meV_per_atom": 24, "magnetic_order": "none"}, "notes_on_the_results": {"notes": ["The k-mesh may be coarse for the vibrations. It wasn't refined further, since a small error in their forces would change the static permittivity by under 4%.", "Of the 14.1 that the ions add to the mean permittivity, 4.27 comes from the vibration at 197 cm⁻¹ (kinetic energy 76% S and 20% Mg), 3.81 from that at 124 cm⁻¹ (57% Mg and 42% Se) and 3.76 from that at 210 cm⁻¹ (70% Mg and 26% Se). The lowest vibration that adds 0.1 or more is at 93 cm⁻¹ (62% Mg and 32% Se), and adds 2.06. The polar vibrations' mean frequency, weighted by what each adds and taken over inverse squares, is 143 cm⁻¹.", "The lowest optical vibration's kinetic energy is 74% Se and 26% Mg, and the highest one's 65% Mg and 32% Se.", "The structure's symmetry forbids piezoelectricity.", "The remaining notes are on the crystal's structure and ground state.", "Another structure of this formula, one from Alexandria in space group Pmn2_1, lies 16 meV per atom below the crystal."]}, "run_times": {"this_property": ["r²SCAN DFPT Γ-point phonons, permittivity and Born charges with their ground state (8 atoms, 5×5×5 k-mesh, further k-points of its own for the field's response): 19 s on 16 vCPUs (AMD EPYC)."]}}